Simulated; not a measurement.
{"formula": "IrIn3Sn", "space_group": "C2/m", "property": "orbital make-up of the electronic states", "method": {"name": "r²SCAN, with Löwdin's projections of the states", "program": "our DFT code", "known_error": "In our tests on 61 crystals, our DFT code and VASP agreed within 0.05 eV on a centre and 1 point on a share nine times in ten, but another choice of orbitals often changes a share by 10 to 60% of itself, and typically moves a centre by 0.1 eV, or by 0.3 for an early metal's d and 0.7 for a metal's p."}, "notes": ["Our DFT code projects the states on free atoms' orbitals, made orthogonal by Löwdin's method, and our own script averages over energy, so counts and shares are approximate.", "A shell's centre is the mean energy of the middle 80% of its filled states, over all its element's atoms, and its marks are the means around their 10% and 90% points. Its count includes its share of the bonds, so a formally empty shell has one too.", "Energies are from the Fermi level, and states are counted down to −12 eV, or −17 for In 5s, In 5p, Sn 5s and Sn 5p. A shell may have gaps between its marks, so its centre is a mean and needn't be a level. Weight in a distant band can pull a mark far out, and the centre too.", "Densities of states are of both spins, and are converged to about 5%, except beside narrow peaks and in dips. Those at the Fermi level are averaged over about 0.1 eV, so beside a steep edge they take in its tail.", "The rest of the states lies in shells that aren't named, such as most elements' outer s, or in no orbital, as between the atoms. Most metals' empty p shells aren't projected on, so their neighbours' counts and shares take in part of that weight.", "These states are calculated without spin–orbit coupling, which would split In 5p, Ir 5d and Sn 5p.", "The remaining notes are on the crystal's structure and ground state.", "r²SCAN puts grey tin, the reference for Sn, about 0.1 eV per atom too far below white tin, the metal (against the real difference in Mehl et al., arXiv:2010.07168). So a metal's formation energy can be about 0.1 eV too high for each Sn atom, as our fit to measured intermetallics also finds, with a wide scatter. That changes its energy above the hull only where elemental Sn is a competing phase."], "values": {"filled_shells": {"Ir 5d": {"electrons_per_atom": 8.2, "centre_eV": -2.69, "lower_mark_eV": -4.6, "upper_mark_eV": -1.1}, "In 5s": {"electrons_per_atom": 1.2, "centre_eV": -5.1, "lower_mark_eV": -8.5, "upper_mark_eV": -1.2}, "In 5p": {"electrons_per_atom": 1.8, "centre_eV": -3.56, "lower_mark_eV": -8.2, "upper_mark_eV": -0.5}, "Sn 5s": {"electrons_per_atom": 1.4, "centre_eV": -7.18, "lower_mark_eV": -9.8, "upper_mark_eV": -2.3}, "Sn 5p": {"electrons_per_atom": 2.4, "centre_eV": -3.27, "lower_mark_eV": -7.3, "upper_mark_eV": -0.6}}, "states_at_the_fermi_level_per_eV_per_atom": 0.5, "mean_states_per_eV_per_atom_in_ranges_from_the_fermi_level": {"−1.5 to 0 eV": 0.54, "−0.3 to 0 eV": 0.48, "0 to 0.3 eV": 0.5, "0 to 1.5 eV": 0.39}, "shares_at_the_fermi_level_percent": {"In 5p": 45, "Ir 5d": 19, "Sn 5p": 17, "In 5s": 12, "Sn 5s": 3, "the rest": 4}, "states_at_the_fermi_level_per_eV_per_atom_of_its_element": {"Ir 5d": 0.48, "In 5s": 0.096, "In 5p": 0.38, "Sn 5s": 0.071, "Sn 5p": 0.42}}, "structure": {"cell": {"a": 10.689, "b": 8.35, "c": 6.774, "beta": 127.12}, "sites": [["Ir", "4i", 0.2427, 0, 0.1208], ["In", "4i", 0.4433, 0, 0.658], ["In", "8j", 0.2242, 0.1877, 0.7598], ["Sn", "4i", 0.0628, 0, 0.278]], "relaxed_in": "r²SCAN", "starting_structure": "a calculated one from the Alexandria database"}, "ground_state": {"method": "r²SCAN", "program": "our DFT code", "energy_above_hull_meV_per_atom": 126, "magnetic_order": "none"}, "notes_on_the_results": {"notes": ["Within 1.5 eV of the Fermi level the density of states, per eV and atom and averaged over about 0.1 eV, is highest (0.62) at −0.90 eV. Within 1.5 eV of the Fermi level it is lowest (0.23) at the upper end of that range."]}, "run_times": {"this_property": ["Our DFT code, r²SCAN single point with density of states (10 atoms, 252 k-points, 1,452-point k-mesh for the density of states): 96 s on 16 vCPUs (Intel Xeon)."]}}